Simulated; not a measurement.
{"formula": "In2Te2Se", "space_group": "Cc", "property": "point defect", "of": {"defect": "interstitial H"}, "method": {"name": "HSE06 supercell at one k-point, with the atoms held where r²SCAN+rVV10 left them after a search in PBEsol, and corrected for its size", "program": "VASP 6.6.1, with our DFT code for the band gap and the permittivities, and pydefect 0.10.1 for the correction", "known_error": "Hydrogen's levels were 0.09 eV from measured ones on average in eight semiconductors."}, "notes": ["Charges from +1 to −3 were calculated, in a supercell of 50 atoms whose images lie 12.2 Å apart. There, at one mean-value k-point, away from Γ, VASP relaxed 17 defect structures with PBEsol, and then, with r²SCAN+rVV10, the best at each charge that the defect held. A relaxation stops, often at its first step in the second functional, once it is predicted to gain under 4 meV more in the first or 8 meV in the second, and that gain is counted. One that runs out of steps may have up to 50 meV left. The size correction (after Kumagai and Oba) uses a static permittivity of 10.8 to 15.1 by axis.", "Only its likeliest places were calculated, so a lower one may have been missed. Only the nearest neighbours are listed, so longer bonds may be left out.", "The remaining notes are on the crystal's structure and ground state.", "The gap in r²SCAN+rVV10 is typically 20 to 30% too narrow, by our tests.", "With spin–orbit coupling a gap in r²SCAN+rVV10 is usually too narrow, so it needn't be nearer the real one than the gap without."], "values": {"host_band_gap_eV": 1.69, "stable_charges": [1, -1], "transition_levels": [{"charges": "+1/-1", "above_valence_band_eV": 1.46, "below_conduction_band_eV": 0.22}]}, "structure": {"cell": {"a": 7.445, "b": 12.829, "c": 7.536, "beta": 109.44}, "sites": [["In", "4a", 0, 0.0895, 0], ["In", "4a", 0.046, 0.2575, 0.5094], ["Te", "4a", 0.1494, 0.2773, 0.9034], ["Te", "4a", 0.1939, 0.076, 0.3937], ["Se", "4a", 0.1397, 0.4185, 0.3629]], "relaxed_in": "r²SCAN+rVV10", "starting_structure": "a calculated one, made by putting other elements into a structure from the Materials Project or the Crystallography Open Database and relaxing it with the learned potential PET-OMat"}, "ground_state": {"method": "r²SCAN+rVV10", "program": "our DFT code", "energy_above_hull_meV_per_atom": 11, "magnetic_order": "none"}, "notes_on_the_results": {"notes": ["VASP then ran HSE06 on three of the defect's structures and on the perfect cell, with the atoms held. Those are the states that were stable in r²SCAN or might become so, and the hybrid hasn't tested any other charge. The valence-band top is the perfect cell's highest level, moved by r²SCAN's step from its k-point to the true top, and the gap of 1.7 eV is HSE06's by our DFT code. These values leave out spin–orbit coupling, which narrows the ground state's gap by 0.17 eV.", "As the Fermi level rises through the gap, the defect's charge goes from +1 to −1. (+1/−1) lies 1.46 eV above the valence-band top and 0.22 eV below the conduction-band bottom. It takes more than one electron at once (negative U), and there the charge 0 lies 0.21 eV higher by a hydrogen-like estimate.", "Counting from the valence-band top, the study from r²SCAN+rVV10's energies, in the same gap, has (+1/−1) at 1.32 eV.", "At a charge of +1, it has 1 Se at 1.53 Å. At a charge of −1, it has 2 In at 1.90 to 2.01 Å."]}, "run_times": {"this_property": ["Our DFT code, r²SCAN single point, 2 runs (10 atoms): 18 s (3×3×3 k-mesh) and 29 s (5×5×5 k-mesh) on 4 vCPUs.", "Our DFT code, r²SCAN single point with band energies, 3 runs (10 atoms): from 8 s (3×3×3 k-mesh, bands at 5 k-points) to 52 s (3×3×3 k-mesh, bands at 76 k-points) on 4 vCPUs, summing to 79 s.", "Our DFT code, HSE06 single point with band energies (10 atoms, 60 k-points, bands at 3 k-points): 2.7 min on 32 vCPUs (Intel Xeon).", "Our DFT code, r²SCAN DFPT Γ-point phonons, permittivity and Born charges with their ground state (10 atoms, 84 k-points, 135-point k-mesh for the density and further k-points of its own for the field's response): 7.0 min on 4 vCPUs (AMD EPYC).", "pydefect, finite-size charge corrections, 21 runs: 2 to 3 s each on 4 vCPUs (AMD EPYC), summing to 53 s.", "Its runs, timed or not, include those on the perfect crystal, and the semilocal search for the defect's structures."]}}